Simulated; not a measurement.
{"formula": "MnCoB2", "space_group": "Amm2", "property": "magnetic ground state among collinear orders", "method": {"name": "r²SCAN", "program": "dft", "known_error": "On metals of V to Ni other than oxides and halides in our tests, it told rightly whether a magnet has a net moment or is an antiferromagnet in 82 of 96, made strong magnets' net moments 14% too large on average, and gave moments to 13 of 22 that have no magnetic order. Its competing phases and elements may have used any of our builds. Put on one zero, their energies agreed within 0.13 meV per atom in nine of ten, but about one magnetic run in fifty ended in another state."}, "notes": ["The moments are spins alone, and a site's is that within a sphere whose radius is about 0.4 of its atom's shortest bond.", "A label such as B1 counts that element's sites, in the structure's order.", "Moments that are too large can reverse the polarisation's sign, as they do in iron.", "r²SCAN puts the magnetic metals Cr, Fe and Co too low in energy beside many of their compounds, so one that has been made can seem unstable, most of all where that element is among its competing phases.", "In our tests r²SCAN made most magnetic metals' net moments too large, a few by over half. A weak moment can be several times too large, and even a large one may not be real."], "caution": "Some of these results are doubtful; see the notes after them.", "values": {"magnetic_order": "ferromagnetic", "kind_of_order_is_decided_in_this_method": true, "net_moment_μB_per_formula_unit": 3.52, "magnetisation_T": 1.24, "site_moments_μB": {"Mn": 2.56, "Co": 1.06, "B1": -0.06, "B2": -0.09}, "spin_polarisation_at_fermi_level_percent": -26, "list_of_orders": [{"order": "parallel spins", "energy_meV_per_magnetic_atom": 0}, {"order": "spins opposed in all of the Co–Mn pairs at 2.61 Å, none at 2.63 Å, none of the Mn–Mn pairs at 2.89 Å and all at 4.04 Å (0.8 μB on Co)", "energy_meV_per_magnetic_atom": 65}, {"order": "spins opposed in 1/4 of the Co–Mn pairs at 2.61 Å, 1/4 at 2.63 Å, half of the Mn–Mn pairs at 2.89 Å and half at 4.04 Å (0.5 to 0.9 μB on Co)", "energy_meV_per_magnetic_atom": 75}]}, "measured": ["Measured on Co0.5Mn0.5B (alloy, Pnma): saturation moment per atom 0.4245 μB (VSM)."], "structure": {"cell": {"a": 2.89, "b": 3.05, "c": 7.488}, "sites": [["Mn", "2a", 0, 0, 0], ["Co", "2b", 0.5, 0, 0.2896], ["B", "2a", 0, 0, 0.7131], ["B", "2b", 0.5, 0, 0.5789]], "relaxed_in": "r²SCAN", "starting_structure": "a calculated one from the Alexandria database"}, "ground_state": {"method": "r²SCAN", "program": "dft", "energy_above_hull_meV_per_atom": 64}, "notes_on_the_results": {"notes": ["By their coarse meshes of k-points, the list's energies can be several meV off.", "The polarisation is averaged over about 0.1 eV, and is negative since it favours the minority spin.", "Another structure of this formula, one from OQMD in space group Pmn2_1, lies 21 meV per atom below the crystal.", "This is the lowest state found from 16 collinear starts. The list's distances and energies, per Mn or Co atom, are from rougher runs with fewer k-points, on the structure relaxed from parallel spins. With the two compared states relaxed and with the full k-points, the best other state lies 43 meV per Mn or Co atom higher. The list leaves out further states, from +79 up.", "The best other state, which lay at +65 meV per Mn or Co atom in the rougher runs, has relaxed into a structure that differs from the ground state's by a strain of up to 3.4% and shifts of up to 0.02 Å. A start with parallel spins that is relaxed from there reaches no clearly lower form."]}}